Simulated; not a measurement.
{"material": "TaN on ZnO(000-1)", "family": "contacts to zinc oxide and gallium oxide", "design": {"semiconductor": "ZnO", "face": "(000-1)", "contact": "TaN"}, "name": "TaN on ZnO(000-1)", "semiconductor": "ZnO", "semiconductor_face": "(000-1)", "contact": "TaN", "contact_structure": "rock salt", "contact_space_group": "Fm-3m", "spin": "none, so any magnetic order is left out", "terminating_element": null, "segregated_element": null, "method": "Periodic cells of alternating semiconductor and contact, each with two interfaces and its own orientation of the contact, which takes the strain. The learned potential PET-MAD chose each cell's endings and arrangement. Our DFT code then relaxed all but the semiconductor's middle in r²SCAN (PAW, 480 eV). A barrier joins r²SCAN's Fermi level to the bulk's HSE06 band edges through the electrostatic potential in that middle, with spin–orbit coupling in the valence edge. It is the named face's, and the interface energy is the mean of that face's and the opposite one's. The interface energy is against the bulk semiconductor and a bulk supercell of the strained contact that is free to distort, at the chemical potentials given, which are in the middle of any range that is left free, and against the pure element for any added atoms. That supercell has the area in which the cell was searched, and is at least 8 Å thick. The interface energy with no reservoir has each cell at the potentials that favour it least, of those that the two crystals allow. A relaxation has settled once its forces are under 0.12 eV/Å and the next step promises under 0.03 eV, or once they are under 0.35 eV/Å and two steps have gained under 0.03 eV.", "check_against_measurements": {"summary": "This method failed its comparison with measurements on such contacts. Against published electron barriers of 28 contacts on ZnO and β-Ga₂O₃, it was 0.57 eV off (root mean square), and 0.28 eV too low on average. The difference between two contacts was 0.75 eV off, which is worse than the 0.25 eV of predicting none, as it makes barriers vary with the metal far more than measured ones do. Compounds and interface energies are unchecked. That comparison came before the search was made to favour stoichiometric faces, and a rerun of most of its cases was still worse than predicting none. The calculated gaps of ZnO and β-Ga₂O₃ are only 2.50 and 4.19 eV, against a measured 3.35 (as quoted in Allen's thesis, University of Canterbury, 2008) and 4.88 (as quoted by Mock et al., Physical Review B 96, 245205, 2017), so hole barriers are probably too low. So these values are this method's, and aren't known to be a real contact's.", "properties": {}}, "notes": ["on this polar face the barrier is rough, as the potential's slope in the semiconductor's middle is followed in a straight line to the face", "every interface is clean and at 0 K; the search lets the outer 3 to 4 Å of each crystal mix, which for a reactive metal can take up most or all of the contact, as that may be only 11 Å thick", "the search is short and can miss the lowest arrangement, and the barriers have no image lowering or band bending", "the k-mesh is shifted to leave out the zone's centre, so states at a band's very edge aren't sampled; a negative barrier means that the Fermi level lies in the band, and its size is rough", "VASP supplied the band edges' small steps from the k-mesh to the true extrema, and the spin–orbit shift", "in choosing the cells, any more or less O than a stoichiometric face has was priced at whichever end of the semiconductor's range of chemical potentials favours it least", "the search could add or remove outer atoms, so the element that meets the contact needn't be the one that usually ends this face"], "caution": "Some of these results are doubtful; see the notes after them.", "electron_barrier_eV": null, "hole_barrier_eV": null, "hse06_band_gap_eV": 2.5, "interface_energy_J_per_m2": -2.04, "interface_energy_with_no_reservoir_J_per_m2": -0.32, "values_are": "means over the cells", "cells_without_a_result": 0, "barrier_standard_error_eV": null, "barrier_standard_error_is": null, "chemical_potentials_against_the_elements_eV": {"Zn": -1.64, "O": -1.64, "Ta": -0.96, "N": -0.96}, "cells": [{"contact_face": "(111)", "contact_strains_percent": [4.2, 4.2], "area_angstrom2": 27.3, "formula": "N15O27Ta15Zn24", "electron_barrier_eV": null, "hole_barrier_eV": null, "interface_energy_J_per_m2": -2.14, "rough_electron_barrier_at_the_opposite_face_eV": null, "k_mesh": [6, 6, 1], "largest_force_eV_per_angstrom": 0.222, "relaxation_settled": true, "thickest_mixed_layer_angstrom": 0.0, "contact_atoms": 30, "contact_atoms_over_3.6_angstrom_from_the_semiconductors": 15, "structure_from_the_learned_potential": {"lattice_angstrom": [[4.858, 2.805, 0.0], [-4.858, 2.805, 0.0], [-3.194, -0.053, 35.154]], "species": ["Ta", "Ta", "Ta", "N", "N", "N", "Ta", "Ta", "O", "O", "O", "Zn", "Zn", "Zn", "O", "O", "O", "Zn", "Zn", "Zn", "O", "O", "O", "Zn", "Zn", "Zn", "O", "O", "O", "Zn", "Zn", "Zn", "O", "O", "O", "Zn", "Zn", "Zn", "O", "O", "O", "Zn", "Zn", "Zn", "O", "O", "O", "Zn", "Zn", "Zn", "O", "O", "O", "Zn", "Zn", "Zn", "O", "O", "O", "Ta", "N", "N", "N", "Ta", "Ta", "Ta", "N", "N", "N", "Ta", "Ta", "Ta", "N", "N", "N", "Ta", "Ta", "Ta", "N", "N", "N"], "cartesian_positions_angstrom": [[-0.078, 3.629, -13.477], [-3.325, 3.804, -13.48], [-1.544, 1.066, -13.475], [-1.643, 4.743, -12.392], [-0.139, 1.962, -12.172], [-3.305, 1.87, -12.4], [1.572, 2.79, -11.155], [-0.005, 0.062, -11.153], [3.218, 3.288, -10.062], [0.393, 4.002, -10.062], [1.248, 1.162, -10.026], [3.234, 3.735, -8.109], [0.01, 3.76, -8.11], [1.617, 0.946, -8.069], [-1.61, 2.809, -7.573], [-0.004, 0.011, -7.492], [1.616, 2.817, -7.492], [-1.616, 2.807, -5.54], [-0.002, 0.004, -5.503], [1.619, 2.811, -5.503], [1.629, 0.934, -4.924], [-1.62, 0.949, -4.92], [-0.008, 3.74, -4.92], [1.619, 0.935, -2.929], [-1.619, 0.935, -2.929], [0.0, 3.74, -2.929], [-1.619, 2.805, -2.296], [0.0, 0.0, -2.296], [1.619, 2.805, -2.296], [-1.619, 2.805, -0.316], [0.0, 0.0, -0.316], [1.619, 2.805, -0.316], [1.619, 0.935, 0.316], [-1.619, 0.935, 0.316], [0.0, 3.74, 0.316], [1.619, 0.935, 2.296], [-1.619, 0.935, 2.296], [0.0, 3.74, 2.296], [-1.619, 2.805, 2.929], [0.0, 0.0, 2.929], [1.619, 2.805, 2.929], [-1.616, 2.803, 4.892], [-0.006, -0.002, 4.892], [1.618, 2.795, 4.892], [1.619, 0.924, 5.548], [-1.626, 0.934, 5.548], [0.005, 3.74, 5.548], [0.027, 3.748, 7.502], [-3.24, 3.698, 7.502], [3.209, 3.748, 7.501], [-1.586, 2.817, 8.167], [4.822, 2.817, 8.167], [1.618, 2.757, 8.166], [4.661, 2.908, 10.109], [1.62, 2.564, 10.108], [-1.422, 2.904, 10.11], [-3.236, 3.498, 10.768], [0.2, 3.844, 10.768], [3.038, 3.841, 10.769], [1.618, 4.662, 12.176], [0.087, 5.568, 13.232], [1.603, 2.886, 13.238], [-1.695, 2.738, 13.237], [-1.458, 0.792, 14.29], [-0.201, 3.668, 14.288], [1.653, 1.13, 14.282], [-0.004, 1.874, 15.499], [1.612, 4.656, 15.655], [3.214, 1.859, 15.678], [4.845, 2.901, 16.79], [1.513, 2.742, 16.812], [-1.532, 2.739, 16.809], [0.081, 3.881, 18.027], [1.647, 0.768, 18.023], [3.082, 3.734, 18.04], [-0.015, 1.888, 19.058], [1.62, 4.658, 19.458], [3.196, 1.828, 19.1], [4.721, 2.871, 20.348], [1.6, 2.649, 20.403], [-1.499, 2.859, 20.408]]}, "structure_relaxed_in_r2scan": {"lattice_angstrom": [[4.858, 2.805, 0.0], [-4.858, 2.805, 0.0], [-3.148, -0.081, 35.209]], "species": ["Ta", "Ta", "Ta", "N", "N", "N", "Ta", "Ta", "O", "O", "O", "Zn", "Zn", "Zn", "O", "O", "O", "Zn", "Zn", "Zn", "O", "O", "O", "Zn", "Zn", "Zn", "O", "O", "O", "Zn", "Zn", "Zn", "O", "O", "O", "Zn", "Zn", "Zn", "O", "O", "O", "Zn", "Zn", "Zn", "O", "O", "O", "Zn", "Zn", "Zn", "O", "O", "O", "Zn", "Zn", "Zn", "O", "O", "O", "Ta", "N", "N", "N", "Ta", "Ta", "Ta", "N", "N", "N", "Ta", "Ta", "Ta", "N", "N", "N", "Ta", "Ta", "Ta", "N", "N", "N"], "cartesian_positions_angstrom": [[-0.12, 3.569, -13.528], [-3.328, 3.789, -13.438], [-1.51, 1.088, -13.529], [-1.613, 4.755, -12.415], [-0.173, 1.963, -12.176], [-3.328, 1.812, -12.425], [1.592, 2.737, -11.202], [0.062, 0.062, -11.159], [3.233, 3.282, -10.092], [0.393, 3.977, -10.08], [1.274, 1.136, -9.997], [3.228, 3.718, -8.162], [0.012, 3.753, -8.155], [1.61, 0.94, -8.049], [-1.606, 2.793, -7.578], [-0.015, -0.003, -7.485], [1.614, 2.815, -7.482], [-1.613, 2.799, -5.563], [-0.007, -0.004, -5.512], [1.619, 2.81, -5.51], [1.63, 0.926, -4.918], [-1.62, 0.945, -4.906], [-0.011, 3.733, -4.907], [1.619, 0.935, -2.929], [-1.619, 0.935, -2.929], [0.0, 3.74, -2.929], [-1.619, 2.805, -2.296], [0.0, 0.0, -2.296], [1.619, 2.805, -2.296], [-1.619, 2.805, -0.316], [0.0, 0.0, -0.316], [1.619, 2.805, -0.316], [1.619, 0.935, 0.316], [-1.619, 0.935, 0.316], [0.0, 3.74, 0.316], [1.619, 0.935, 2.296], [-1.619, 0.935, 2.296], [0.0, 3.74, 2.296], [-1.619, 2.805, 2.929], [0.0, 0.0, 2.929], [1.619, 2.805, 2.929], [-1.613, 2.808, 4.898], [-0.004, 0.004, 4.898], [1.62, 2.799, 4.898], [1.62, 0.928, 5.548], [-1.625, 0.939, 5.548], [0.008, 3.744, 5.548], [0.031, 3.761, 7.508], [-3.237, 3.71, 7.509], [3.212, 3.759, 7.508], [-1.583, 2.827, 8.169], [4.826, 2.828, 8.175], [1.621, 2.769, 8.172], [4.669, 2.922, 10.12], [1.624, 2.592, 10.117], [-1.427, 2.913, 10.113], [-3.232, 3.517, 10.76], [0.197, 3.857, 10.767], [3.043, 3.856, 10.764], [1.609, 4.686, 12.202], [0.083, 5.598, 13.205], [1.603, 2.909, 13.236], [-1.714, 2.759, 13.226], [-1.424, 0.77, 14.3], [-0.263, 3.685, 14.216], [1.627, 1.193, 14.251], [-0.029, 1.986, 15.527], [1.623, 4.616, 15.679], [3.172, 1.797, 15.675], [4.858, 2.884, 16.745], [1.486, 2.739, 16.901], [-1.566, 2.671, 16.946], [0.048, 3.892, 17.997], [1.565, 0.763, 17.988], [3.151, 3.577, 18.054], [-0.025, 1.891, 19.1], [1.652, 4.635, 19.352], [3.169, 1.671, 19.153], [4.739, 2.818, 20.356], [1.636, 2.64, 20.432], [-1.474, 2.765, 20.508]]}}, {"contact_face": "(111)", "contact_strains_percent": [4.2, 4.2], "area_angstrom2": 63.6, "formula": "N42O72Ta39Zn64", "electron_barrier_eV": null, "hole_barrier_eV": null, "interface_energy_J_per_m2": -1.94, "rough_electron_barrier_at_the_opposite_face_eV": null, "k_mesh": [4, 4, 1], "largest_force_eV_per_angstrom": 0.16, "relaxation_settled": true, "thickest_mixed_layer_angstrom": 0.3, "contact_atoms": 81, "contact_atoms_over_3.6_angstrom_from_the_semiconductors": 49, "structure_from_the_learned_potential": {"lattice_angstrom": [[6.478, 5.61, 0.0], [-8.097, 2.805, 0.0], [4.873, 2.31, 40.591]], "species": ["Ta", "Ta", "Ta", "Ta", "Ta", "Ta", "N", "N", "N", "N", "N", "N", "N", "Ta", "Ta", "Ta", "Ta", "O", "Ta", "O", "O", "O", "O", "O", "O", "O", "O", "Zn", "Zn", "Zn", "Zn", "Zn", "O", "Zn", "O", "Zn", "O", "O", "O", "O", "Zn", "Zn", "O", "Zn", "Zn", "Zn", "Zn", "O", "O", "O", "O", "O", "O", "Zn", "Zn", "Zn", "Zn", "Zn", "Zn", "Zn", "Zn", "O", "O", "O", "O", "O", "O", "O", "Zn", "Zn", "Zn", "Zn", "Zn", "Zn", "Zn", "O", "O", "O", "O", "O", "O", "O", "Zn", "Zn", "Zn", "Zn", "Zn", "Zn", "Zn", "O", "O", "O", "O", "O", "O", "O", "Zn", "Zn", "Zn", "Zn", "Zn", "Zn", "Zn", "O", "O", "O", "O", "O", "O", "O", "Zn", "Zn", "Zn", "Zn", "Zn", "Zn", "Zn", "O", "O", "O", "O", "O", "O", "O", "Zn", "Zn", "Zn", "Zn", "Zn", "Zn", "Zn", "O", "O", "O", "O", "O", "O", "O", "Zn", "Zn", "Zn", "Zn", "Zn", "Zn", "Zn", "O", "O", "O", "O", "O", "O", "O", "Zn", "Ta", "Ta", "Ta", "N", "O", "N", "N", "N", "N", "N", "N", "Ta", "Ta", "Ta", "Ta", "N", "N", "N", "N", "N", "N", "N", "Ta", "Ta", "Ta", "Ta", "Ta", "Ta", "Ta", "N", "N", "N", "N", "N", "N", "N", "Ta", "Ta", "Ta", "Ta", "Ta", "Ta", "Ta", "N", "N", "N", "N", "N", "N", "N", "Ta", "Ta", "Ta", "Ta", "Ta", "Ta", "Ta", "N", "N", "N", "N", "N", "N", "N"], "cartesian_positions_angstrom": [[2.905, 3.04, -16.221], [-5.686, 2.528, -16.261], [0.255, 4.87, -16.175], [3.301, 6.258, -16.195], [-0.108, 1.916, -16.093], [-2.538, 7.004, -16.088], [-7.503, 2.86, -15.057], [-4.634, 4.009, -15.057], [1.391, 6.465, -15.059], [3.856, 4.541, -14.931], [1.116, 3.227, -14.914], [-1.975, 1.997, -14.897], [-1.604, 5.423, -14.766], [-2.778, 3.946, -14.156], [2.082, 4.899, -13.87], [-0.601, 7.03, -13.67], [-5.888, 4.586, -13.477], [0.351, 1.718, -12.76], [-1.424, 1.169, -13.098], [-3.901, 4.735, -12.741], [-5.818, 2.746, -12.713], [0.414, 5.613, -12.713], [-2.095, 7.647, -12.695], [3.263, 5.998, -12.692], [-1.991, 3.012, -12.59], [2.238, 3.453, -12.478], [-1.519, 1.018, -10.866], [-3.315, 5.565, -10.893], [0.068, 5.586, -10.764], [-4.899, 2.784, -10.84], [3.24, 5.623, -10.705], [1.648, 2.874, -10.61], [-1.635, 6.434, -10.196], [-1.53, 8.331, -10.687], [-6.475, 3.774, -10.114], [-1.644, 2.967, -10.586], [1.642, 6.575, -10.114], [-3.34, 3.738, -10.102], [0.022, 3.77, -10.066], [3.332, 3.801, -10.058], [-1.627, 6.497, -8.184], [1.609, 6.57, -8.123], [6.489, 5.581, -7.58], [-6.456, 3.749, -8.118], [-3.287, 3.76, -8.114], [3.271, 3.741, -8.082], [0.025, 3.768, -8.065], [-1.628, 2.832, -7.552], [3.228, 5.626, -7.523], [1.636, 2.81, -7.52], [-0.0, 5.635, -7.522], [-4.869, 2.808, -7.495], [-3.22, 5.61, -7.499], [-1.611, 0.943, -7.804], [-4.859, 2.808, -5.504], [-3.234, 5.613, -5.507], [-1.62, 2.836, -5.496], [-0.001, 5.621, -5.522], [0.025, -0.02, -5.518], [1.623, 2.804, -5.513], [3.216, 5.603, -5.484], [-6.482, 3.742, -4.927], [3.24, 3.74, -4.923], [-3.24, 3.743, -4.922], [-1.617, 6.548, -4.922], [-1.61, 0.938, -4.973], [0.005, 3.75, -4.932], [1.616, 6.55, -4.919], [-6.478, 3.74, -2.929], [3.239, 3.74, -2.929], [-3.239, 3.74, -2.929], [-1.619, 6.545, -2.929], [-1.619, 0.935, -2.929], [0.0, 3.74, -2.929], [1.619, 6.545, -2.929], [-4.858, 2.805, -2.296], [-3.239, 5.61, -2.296], [-1.619, 2.805, -2.296], [0.0, 5.61, -2.296], [0.0, 0.0, -2.296], [1.619, 2.805, -2.296], [3.239, 5.61, -2.296], [-4.858, 2.805, -0.316], [-3.239, 5.61, -0.316], [-1.619, 2.805, -0.316], [0.0, 5.61, -0.316], [0.0, 0.0, -0.316], [1.619, 2.805, -0.316], [3.239, 5.61, -0.316], [-6.478, 3.74, 0.316], [3.239, 3.74, 0.316], [-3.239, 3.74, 0.316], [-1.619, 6.545, 0.316], [-1.619, 0.935, 0.316], [0.0, 3.74, 0.316], [1.619, 6.545, 0.316], [-6.478, 3.74, 2.296], [3.239, 3.74, 2.296], [-3.239, 3.74, 2.296], [-1.619, 6.545, 2.296], [-1.619, 0.935, 2.296], [0.0, 3.74, 2.296], [1.619, 6.545, 2.296], [-4.858, 2.805, 2.929], [-3.239, 5.61, 2.929], [-1.619, 2.805, 2.929], [0.0, 5.61, 2.929], [0.0, 0.0, 2.929], [1.619, 2.805, 2.929], [3.239, 5.61, 2.929], [-4.852, 2.802, 4.901], [-3.244, 5.606, 4.897], [-1.621, 2.799, 4.899], [-0.009, 5.596, 4.895], [0.003, -0.008, 4.898], [1.611, 2.803, 4.888], [3.241, 5.607, 4.903], [-6.476, 3.746, 5.54], [3.227, 3.73, 5.543], [-3.234, 3.741, 5.547], [-1.622, 6.537, 5.547], [-1.612, 0.931, 5.54], [0.002, 3.73, 5.566], [1.608, 6.536, 5.523], [-6.46, 3.74, 7.492], [3.214, 3.728, 7.496], [-0.017, 3.712, 7.524], [-1.625, 6.528, 7.507], [1.582, 6.514, 7.482], [-1.592, 0.938, 7.507], [-3.223, 3.75, 7.514], [3.235, 5.601, 8.076], [-4.857, 2.789, 8.099], [-8.054, 2.793, 8.145], [-1.621, 2.801, 8.19], [-3.268, 5.637, 8.174], [-0.025, 5.567, 8.19], [1.609, 2.791, 8.272], [3.292, 5.776, 10.007], [-4.698, 2.662, 10.032], [-8.101, 2.791, 10.09], [-3.252, 5.578, 10.122], [-1.773, 2.734, 10.172], [0.03, 5.636, 10.144], [1.599, 2.767, 10.186], [-1.552, 0.901, 10.649], [1.635, 6.478, 10.673], [-3.293, 3.779, 10.692], [-1.626, 6.529, 10.744], [3.146, 3.891, 10.901], [-6.316, 3.646, 10.897], [-0.096, 3.642, 11.023], [-1.76, 6.598, 12.632], [2.923, 4.464, 12.764], [-5.848, 3.65, 12.803], [-0.112, 3.54, 12.967], [1.772, 2.64, 13.149], [3.254, 6.272, 13.254], [1.111, 5.063, 13.385], [-4.061, 3.468, 13.623], [-0.587, 7.974, 13.633], [-3.541, 6.636, 13.623], [-1.315, 4.925, 13.816], [-1.028, 1.963, 13.852], [-3.212, 4.911, 14.589], [-0.525, 0.379, 14.779], [-3.083, 1.879, 14.764], [0.208, 6.026, 14.865], [-5.096, 1.96, 15.86], [4.195, 5.796, 15.962], [-2.233, 3.42, 16.046], [-1.507, 6.559, 16.094], [0.541, 1.333, 16.121], [-4.528, 5.324, 16.129], [0.887, 4.582, 16.139], [1.666, 2.82, 17.046], [-4.079, 3.434, 17.168], [4.747, 4.031, 17.231], [-1.402, 1.73, 17.266], [-0.991, 4.748, 17.276], [-0.277, 8.007, 17.248], [2.283, 6.068, 17.15], [-0.128, 3.161, 18.476], [-5.715, 4.036, 18.479], [2.868, 4.259, 18.233], [-3.165, 1.976, 18.541], [-2.922, 4.997, 18.4], [5.907, 5.505, 18.401], [0.331, 6.195, 18.415], [-4.572, 5.563, 19.662], [-1.996, 3.497, 19.691], [-1.622, 6.453, 19.558], [0.501, 1.379, 19.465], [1.216, 4.566, 19.568], [-5.078, 2.179, 19.492], [3.975, 5.714, 19.485], [1.551, 2.791, 20.832], [-3.965, 3.671, 20.842], [4.776, 4.151, 20.899], [-1.343, 1.564, 20.776], [-0.621, 4.922, 20.77], [-0.401, 8.084, 20.817], [2.172, 6.128, 20.84], [-2.564, 5.082, 21.99], [-0.345, 3.175, 22.069], [0.294, 6.341, 22.154], [-5.718, 4.017, 22.167], [2.809, 4.261, 22.07], [-3.093, 1.9, 22.169], [5.875, 5.581, 22.178], [-4.408, 5.466, 23.259], [-2.175, 3.377, 23.363], [-1.562, 6.625, 23.252], [0.486, 1.521, 23.242], [1.027, 4.617, 23.164], [-4.974, 2.176, 23.187], [3.898, 5.77, 23.226]]}, "structure_relaxed_in_r2scan": {"lattice_angstrom": [[6.478, 5.61, 0.0], [-8.097, 2.805, 0.0], [4.811, 2.063, 40.622]], "species": ["Ta", "Ta", "Ta", "Ta", "Ta", "Ta", "N", "N", "N", "N", "N", "N", "N", "Ta", "Ta", "Ta", "Ta", "O", "Ta", "O", "O", "O", "O", "O", "O", "O", "O", "Zn", "Zn", "Zn", "Zn", "Zn", "O", "Zn", "O", "Zn", "O", "O", "O", "O", "Zn", "Zn", "O", "Zn", "Zn", "Zn", "Zn", "O", "O", "O", "O", "O", "O", "Zn", "Zn", "Zn", "Zn", "Zn", "Zn", "Zn", "Zn", "O", "O", "O", "O", "O", "O", "O", "Zn", "Zn", "Zn", "Zn", "Zn", "Zn", "Zn", "O", "O", "O", "O", "O", "O", "O", "Zn", "Zn", "Zn", "Zn", "Zn", "Zn", "Zn", "O", "O", "O", "O", "O", "O", "O", "Zn", "Zn", "Zn", "Zn", "Zn", "Zn", "Zn", "O", "O", "O", "O", "O", "O", "O", "Zn", "Zn", "Zn", "Zn", "Zn", "Zn", "Zn", "O", "O", "O", "O", "O", "O", "O", "Zn", "Zn", "Zn", "Zn", "Zn", "Zn", "Zn", "O", "O", "O", "O", "O", "O", "O", "Zn", "Zn", "Zn", "Zn", "Zn", "Zn", "Zn", "O", "O", "O", "O", "O", "O", "O", "Zn", "Ta", "Ta", "Ta", "N", "O", "N", "N", "N", "N", "N", "N", "Ta", "Ta", "Ta", "Ta", "N", "N", "N", "N", "N", "N", "N", "Ta", "Ta", "Ta", "Ta", "Ta", "Ta", "Ta", "N", "N", "N", "N", "N", "N", "N", "Ta", "Ta", "Ta", "Ta", "Ta", "Ta", "Ta", "N", "N", "N", "N", "N", "N", "N", "Ta", "Ta", "Ta", "Ta", "Ta", "Ta", "Ta", "N", "N", "N", "N", "N", "N", "N"], "cartesian_positions_angstrom": [[2.985, 3.007, -16.214], [-5.644, 2.415, -16.299], [0.361, 4.754, -16.215], [3.344, 6.25, -16.259], [-0.005, 1.898, -16.142], [-2.53, 6.958, -16.146], [-7.39, 2.783, -15.089], [-4.616, 3.986, -15.09], [1.449, 6.356, -15.105], [3.876, 4.539, -14.966], [1.153, 3.184, -14.898], [-1.941, 1.909, -14.894], [-1.595, 5.376, -14.759], [-2.79, 3.933, -14.18], [2.122, 4.802, -13.901], [-0.641, 6.971, -13.679], [-5.92, 4.534, -13.507], [0.335, 1.634, -12.775], [-1.483, 1.172, -13.103], [-3.876, 4.749, -12.793], [-5.789, 2.715, -12.738], [0.435, 5.576, -12.758], [-2.098, 7.6, -12.693], [3.287, 5.924, -12.67], [-2.028, 2.974, -12.593], [2.221, 3.372, -12.454], [-1.529, 0.998, -10.748], [-3.318, 5.553, -10.928], [0.077, 5.564, -10.812], [-4.902, 2.755, -10.86], [3.239, 5.592, -10.687], [1.652, 2.849, -10.598], [-1.628, 6.408, -10.22], [-1.543, 8.313, -10.7], [-6.475, 3.745, -10.127], [-1.65, 2.949, -10.569], [1.637, 6.554, -10.12], [-3.356, 3.727, -10.117], [0.023, 3.756, -10.078], [3.339, 3.767, -10.049], [-1.626, 6.476, -8.212], [1.606, 6.563, -8.136], [6.476, 5.567, -7.594], [-6.463, 3.734, -8.134], [-3.297, 3.751, -8.134], [3.28, 3.728, -8.079], [0.027, 3.761, -8.079], [-1.631, 2.814, -7.571], [3.236, 5.622, -7.533], [1.635, 2.797, -7.519], [0.0, 5.626, -7.517], [-4.873, 2.798, -7.491], [-3.212, 5.593, -7.49], [-1.611, 0.934, -7.923], [-4.861, 2.8, -5.509], [-3.229, 5.604, -5.508], [-1.622, 2.818, -5.526], [-0.001, 5.614, -5.526], [0.015, -0.024, -5.546], [1.621, 2.796, -5.52], [3.226, 5.602, -5.507], [-6.488, 3.732, -4.92], [3.24, 3.734, -4.918], [-3.237, 3.731, -4.913], [-1.615, 6.544, -4.911], [-1.609, 0.931, -4.952], [-0.001, 3.738, -4.926], [1.619, 6.538, -4.911], [-6.478, 3.74, -2.929], [3.239, 3.74, -2.929], [-3.239, 3.74, -2.929], [-1.619, 6.545, -2.929], [-1.619, 0.935, -2.929], [0.0, 3.74, -2.929], [1.619, 6.545, -2.929], [-4.858, 2.805, -2.296], [-3.239, 5.61, -2.296], [-1.619, 2.805, -2.296], [0.0, 5.61, -2.296], [0.0, 0.0, -2.296], [1.619, 2.805, -2.296], [3.239, 5.61, -2.296], [-4.858, 2.805, -0.316], [-3.239, 5.61, -0.316], [-1.619, 2.805, -0.316], [0.0, 5.61, -0.316], [0.0, 0.0, -0.316], [1.619, 2.805, -0.316], [3.239, 5.61, -0.316], [-6.478, 3.74, 0.316], [3.239, 3.74, 0.316], [-3.239, 3.74, 0.316], [-1.619, 6.545, 0.316], [-1.619, 0.935, 0.316], [0.0, 3.74, 0.316], [1.619, 6.545, 0.316], [-6.478, 3.74, 2.296], [3.239, 3.74, 2.296], [-3.239, 3.74, 2.296], [-1.619, 6.545, 2.296], [-1.619, 0.935, 2.296], [0.0, 3.74, 2.296], [1.619, 6.545, 2.296], [-4.858, 2.805, 2.929], [-3.239, 5.61, 2.929], [-1.619, 2.805, 2.929], [0.0, 5.61, 2.929], [0.0, 0.0, 2.929], [1.619, 2.805, 2.929], [3.239, 5.61, 2.929], [-4.852, 2.802, 4.907], [-3.244, 5.61, 4.9], [-1.621, 2.797, 4.906], [-0.005, 5.602, 4.898], [-0.001, -0.002, 4.903], [1.615, 2.806, 4.886], [3.241, 5.616, 4.91], [-6.477, 3.75, 5.53], [3.226, 3.734, 5.536], [-3.234, 3.744, 5.539], [-1.621, 6.54, 5.538], [-1.613, 0.931, 5.552], [0.005, 3.732, 5.55], [1.608, 6.538, 5.534], [-6.462, 3.752, 7.488], [3.205, 3.744, 7.496], [-0.008, 3.715, 7.511], [-1.622, 6.534, 7.505], [1.584, 6.52, 7.509], [-1.593, 0.931, 7.538], [-3.223, 3.759, 7.516], [3.232, 5.603, 8.092], [-4.859, 2.803, 8.076], [-8.041, 2.792, 8.138], [-1.615, 2.811, 8.152], [-3.273, 5.65, 8.145], [-0.031, 5.563, 8.176], [1.609, 2.796, 8.269], [3.276, 5.785, 10.056], [-4.718, 2.693, 10.031], [-8.075, 2.788, 10.105], [-3.274, 5.607, 10.104], [-1.762, 2.757, 10.154], [0.003, 5.612, 10.149], [1.595, 2.771, 10.194], [-1.536, 0.92, 10.571], [1.596, 6.499, 10.616], [-3.284, 3.798, 10.627], [-1.646, 6.524, 10.735], [3.144, 3.876, 10.926], [-6.327, 3.663, 10.901], [-0.086, 3.636, 11.026], [-1.772, 6.516, 12.639], [2.926, 4.399, 12.814], [-5.886, 3.591, 12.832], [-0.124, 3.509, 12.987], [1.757, 2.589, 13.195], [3.301, 6.205, 13.135], [1.124, 5.033, 13.41], [-4.089, 3.428, 13.594], [-0.617, 7.887, 13.62], [-3.516, 6.633, 13.716], [-1.339, 4.865, 13.765], [-1.008, 1.89, 13.824], [-3.216, 4.833, 14.58], [-0.589, 0.277, 14.757], [-3.06, 1.768, 14.736], [0.217, 6.02, 14.892], [-5.201, 1.94, 15.88], [4.194, 5.691, 15.96], [-2.31, 3.334, 15.976], [-1.553, 6.443, 16.072], [0.507, 1.228, 16.125], [-4.544, 5.185, 16.142], [0.913, 4.419, 16.065], [1.614, 2.761, 16.932], [-4.16, 3.252, 17.133], [4.84, 3.838, 17.283], [-1.407, 1.754, 17.181], [-0.975, 4.613, 17.273], [-0.431, 7.875, 17.318], [2.347, 5.916, 16.904], [-0.007, 2.913, 18.473], [-5.745, 3.934, 18.393], [2.85, 4.178, 18.237], [-3.2, 1.688, 18.452], [-2.924, 4.846, 18.409], [5.753, 5.514, 18.394], [0.403, 5.993, 18.378], [-4.621, 5.356, 19.667], [-1.945, 3.306, 19.552], [-1.59, 6.377, 19.463], [0.635, 1.009, 19.596], [1.23, 4.351, 19.661], [-5.166, 2.013, 19.455], [3.969, 5.443, 19.657], [1.582, 2.547, 20.87], [-3.873, 3.444, 20.809], [4.805, 3.737, 20.908], [-1.354, 1.448, 20.773], [-0.78, 4.776, 20.739], [-0.42, 7.82, 20.881], [2.1, 5.988, 20.803], [-2.584, 4.774, 22.094], [-0.355, 3.009, 22.034], [0.378, 6.021, 22.152], [-5.639, 3.771, 22.187], [2.778, 4.143, 22.005], [-3.093, 1.439, 22.149], [5.694, 5.291, 22.121], [-4.416, 5.277, 23.285], [-2.207, 2.956, 23.351], [-1.503, 6.382, 23.224], [0.487, 1.202, 23.181], [1.062, 4.363, 23.238], [-4.982, 1.886, 23.189], [3.809, 5.439, 23.366]]}}], "notes_on_the_results": {"why_null": "Values of electron_barrier_eV, hole_barrier_eV, barrier_standard_error_eV, barrier_standard_error_is and rough_electron_barrier_at_the_opposite_face_eV that aren't known to be sound are left out.", "notes": ["in cells 1 and 2 the two interfaces together hold much more O than the semiconductor's formula gives, as the search could add and remove atoms; a real contact with less O to draw on could have another barrier", "at this strain the contact's ideal crystal is unstable, and distorts in the cell as it does in the bulk; the interface energy is rough, since a thin film needn't distort just as that bulk does, and each 0.03 eV an atom between them is worth about 0.3 J/m², or 14% of the interface energy", "a negative interface energy may mean that the two crystals gain by reacting, or may come from where a free chemical potential was put in its range. The barrier is that of the arrangements found, and another search could give a different one", "the search could add or remove atoms at the chemical potentials given, as if from a reservoir, and the interface energy includes what that gained; had the two crystals been their only source, with pure elements left over, the same cells would give −0.32 J/m², or less if those elements reacted in turn"]}, "run_times": ["structure search with the learned potential PET-MAD, 2 runs (81 to 217 atoms): 609 to 633 s each on 16 vCPUs (AMD EPYC, Intel Xeon).", "r²SCAN relaxation in our DFT code, 2 runs (81 to 217 atoms): 211 to 623 s each on 16 vCPUs (AMD EPYC).", "r²SCAN single point in our DFT code (81 atoms): 258 s on 16 vCPUs (Intel Xeon).", "r²SCAN single point in our DFT code (217 atoms): 641 s on 16 vCPUs (Intel Xeon).", "relaxation of the strained bulk contact with the learned potential PET-MAD, 2 runs (2 atoms): 13 to 14 s each on 4 vCPUs (AMD EPYC).", "relaxations of a shaken bulk supercell with the learned potential PET-MAD, 2 runs (24 to 56 atoms): 34 to 38 s each on 16 vCPUs (AMD EPYC).", "r²SCAN relaxation of a bulk supercell of the contact in our DFT code, 2 runs (24 to 56 atoms): 132 to 204 s each on 16 vCPUs (AMD EPYC, Intel Xeon).", "r²SCAN single point of a bulk supercell of the contact in our DFT code, 4 runs (24 to 56 atoms): 40 to 148 s each on 16 vCPUs (AMD EPYC, Intel Xeon).", "r²SCAN single points of the bulk references in our DFT code (2 atoms): 9 s on 8 vCPUs (Intel Xeon)."]}